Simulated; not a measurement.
{"material": "Mo(110) on NaF(001) (rock salt structure)", "family": "metal films on oxides and halides", "design": {"metal": "Mo(110)", "substrate": "NaF(001)"}, "interface": "Mo(110) on NaF(001) (rock salt structure)", "metal_structure": "bcc", "model": "A clean film on a clean face, at 0 K. It is strained to a common cell with at least six of its atoms to a layer, and never to a smaller one or a multiple of that, even where the two lattices match, so it usually meets the face at many different sites. The work of adhesion is the work to part them, or twice the metal's surface energy if that is less. The contact angle follows from it by the Young–Dupré equation.", "method": "r²SCAN+rVV10 with PAW at 450 eV, in the DFT code. The learned potential PET-MAD searched for the face's reconstruction and the film's placing, and DFT relaxed the lowest that it found, with the ceramic's lower half held and the film's outer layers rigid. There is no dipole correction. Each material's crystal and surface energy, and an insulator's band edges, were calculated once beforehand, and aren't among this design's timed runs.", "check_against_measurements": {"summary": "The work of adhesion was compared with published wetting, mostly read at second hand (Harding 1970, Ogino 1973, Li 1992, Gladkikh 2015, and others). Nearly all is of liquid drops, whose works were divided by 0.78, the median ratio of the liquids' measured tensions to the calculated surface energies. On 46 pairs, changes were 0.73 J/m² off, against 0.84 for predicting none, but changes of substrate alone were no better than predicting none, and Fe, Co and Ni on silica came out about 1 J/m² too low. So the least change is supported only for a change of metal. A single contact angle, fitted to all pairs, does better, at 0.60. Pairs that reacted in the laboratory were left out, though some are allowed here, such as Ti on MgO. The angle was not scored, and the height and the barrier are unchecked. Three pairs that were found later, on Y₂O₃ and BaTiO₃, were missed by 0.4 to 0.6 J/m², and leave those figures nearly as they are. Only 16 of the listed crystals were compared, so the rest are unchecked, as are films of Sb, Bi and compounds.", "properties": {"work of adhesion": {"bar": "missed, with an error in a change of 0.73 J/m² where at most 0.45 was allowed, and 73% of signs right where 80% were needed", "least_change_taken_as_resolved": "0.8 J/m²"}}, "failed": {"a work of adhesion's change between two substrates": "an error in a change of 0.68 J/m², against a bar of 0.45 and 0.60 for predicting no change"}}, "caution": "Some of these results are doubtful; see the notes after them.", "work_of_adhesion_J_per_m2": 0.42, "work_to_part_J_per_m2": 0.42, "work_to_part_before_sides_relax_J_per_m2": 0.69, "work_to_part_by_PET_MAD_J_per_m2": 0.08, "given_back_as_sides_relax_J_per_m2": {"film": 0.1, "ceramic": 0.17}, "contact_angle_degrees": 151, "metal_surface_energy_J_per_m2": 3.37, "ceramic_surface_energy_mean_of_both_faces_J_per_m2": 0.44, "first_layer_above_highest_ceramic_atom_angstrom": 2.47, "first_layer_to_nearest_ceramic_atom": {"Mo–F": {"least_angstrom": 2.26, "mean_angstrom": 3.39, "film_atoms": 6, "film_atoms_near_the_least": 1, "near_means_within_angstrom": 0.35}, "Mo–Na": {"least_angstrom": 3.28, "mean_angstrom": 3.39, "film_atoms": 6, "film_atoms_near_the_least": 5, "near_means_within_angstrom": 0.35}}, "in_the_top_angstrom_of_a_cell_of_the_bare_face": "1 F and 1 Na", "area_angstrom2": 41.8, "film_principal_strains": [0.0281, -0.0307], "angle_as_laid_between_film_shortest_in_plane_bond_and_face_shortest_repeat_degrees": 11.3, "k_mesh": [6, 3, 1], "electron_barrier_with_HSE06_edges_eV": 3.3, "ceramic_HSE06_gap_on_its_mesh_eV": 8.73, "barrier_range_over_the_middle_atoms_eV": 0.56, "barrier_definition": "The bulk's HSE06 conduction edge, lined up on the electrostatic potential at the slab's middle atoms, less the slab's r²SCAN+rVV10 Fermi level. The range is the span of those atoms' line-ups. That span is between single sites of a thin, relaxed slab, and isn't the mean's error. In 173 test designs the innermost atoms alone moved the mean by at most about 0.25 eV.", "bulk_HSE06_and_r2SCAN_edges_seconds_on_16_CPUs": 4, "structure_relaxed_by_PET_MAD": {"cell_angstrom": [[3.232, 3.232, 0.0], [-6.464, 6.464, 0.0], [0.0, 0.0, 27.752]], "elements": ["F", "F", "F", "F", "Na", "Na", "Na", "Na", "F", "F", "F", "F", "Na", "Na", "Na", "Na", "F", "F", "F", "F", "Na", "Na", "Na", "Na", "F", "F", "F", "F", "Na", "Na", "Na", "Na", "Mo", "Mo", "Mo", "Mo", "Mo", "Mo", "Mo", "Mo", "Mo", "Mo", "Mo", "Mo", "Mo", "Mo", "Mo", "Mo", "Mo", "Mo", "Mo", "Mo", "Mo", "Mo", "Mo", "Mo"], "positions_angstrom": [[-1.614, 4.845, 5.5], [-1.614, 8.077, 5.5], [-4.846, 8.077, 5.5], [1.618, 4.845, 5.5], [0.001, 6.46, 5.533], [-3.231, 6.46, 5.533], [-3.231, 9.692, 5.533], [0.001, 3.228, 5.533], [-3.232, 3.232, 7.819], [-3.232, 6.464, 7.819], [0.0, 0.0, 7.819], [-0.0, 3.232, 7.819], [-1.616, 4.848, 7.819], [-4.848, 4.848, 7.819], [1.616, 1.616, 7.819], [-1.616, 1.616, 7.819], [-1.621, 4.847, 10.116], [-4.886, 4.886, 10.184], [1.616, 1.614, 10.221], [-1.58, 1.574, 10.177], [-3.236, 3.228, 10.092], [-3.228, 6.459, 10.127], [-0.002, -0.002, 10.039], [-0.009, 3.235, 10.119], [-3.232, 3.23, 12.316], [-3.279, 6.512, 12.408], [0.001, -0.017, 13.155], [0.044, 3.182, 12.376], [-1.616, 4.846, 12.379], [-4.811, 4.813, 12.489], [1.608, 1.612, 12.538], [-1.653, 1.647, 12.482], [-3.744, 6.924, 15.605], [-3.248, 9.659, 15.333], [-5.966, 9.149, 15.617], [-5.42, 11.825, 15.708], [-8.097, 11.262, 15.731], [-1.073, 7.475, 15.703], [-2.72, 5.892, 17.801], [-2.174, 8.582, 17.741], [-4.859, 8.036, 17.693], [-4.315, 10.722, 17.746], [-7.006, 10.178, 17.803], [-6.48, 12.882, 17.828], [-3.786, 6.954, 20.029], [-3.248, 9.647, 20.029], [-5.941, 9.109, 20.029], [-5.402, 11.802, 20.029], [-8.096, 11.263, 20.029], [-1.093, 7.493, 20.029], [-2.709, 5.877, 22.252], [-2.17, 8.57, 22.252], [-4.864, 8.031, 22.252], [-4.325, 10.725, 22.252], [-7.018, 10.186, 22.252], [-6.48, 12.879, 22.252]]}, "structure_relaxed_by_DFT": {"cell_angstrom": [[3.232, 3.232, 0.0], [-6.464, 6.464, 0.0], [0.0, 0.0, 27.752]], "elements": ["F", "F", "F", "F", "Na", "Na", "Na", "Na", "F", "F", "F", "F", "Na", "Na", "Na", "Na", "F", "F", "F", "F", "Na", "Na", "Na", "Na", "F", "F", "F", "F", "Na", "Na", "Na", "Na", "Mo", "Mo", "Mo", "Mo", "Mo", "Mo", "Mo", "Mo", "Mo", "Mo", "Mo", "Mo", "Mo", "Mo", "Mo", "Mo", "Mo", "Mo", "Mo", "Mo", "Mo", "Mo", "Mo", "Mo"], "positions_angstrom": [[-1.614, 4.845, 5.5], [-1.614, 8.077, 5.5], [-4.846, 8.077, 5.5], [1.618, 4.845, 5.5], [0.001, 6.46, 5.533], [-3.231, 6.46, 5.533], [-3.231, 9.692, 5.533], [0.001, 3.228, 5.533], [-3.232, 3.232, 7.819], [-3.232, 6.464, 7.819], [0.0, 0.0, 7.819], [0.0, 3.232, 7.819], [-1.616, 4.848, 7.819], [-4.848, 4.848, 7.819], [1.616, 1.616, 7.819], [-1.616, 1.616, 7.819], [-1.618, 4.844, 10.092], [-4.886, 4.88, 10.141], [1.615, 1.611, 10.185], [-1.582, 1.575, 10.14], [-3.233, 3.228, 10.091], [-3.228, 6.454, 10.12], [-0.002, -0.004, 10.056], [-0.008, 3.234, 10.119], [-3.235, 3.225, 12.295], [-3.284, 6.502, 12.365], [-0.0, -0.015, 13.139], [0.044, 3.175, 12.356], [-1.619, 4.841, 12.41], [-4.82, 4.807, 12.48], [1.611, 1.606, 12.541], [-1.652, 1.64, 12.478], [-3.746, 6.945, 15.6], [-3.256, 9.646, 15.394], [-5.954, 9.149, 15.606], [-5.415, 11.824, 15.676], [-8.098, 11.264, 15.7], [-1.075, 7.483, 15.672], [-2.713, 5.89, 17.766], [-2.173, 8.588, 17.728], [-4.86, 8.039, 17.69], [-4.312, 10.726, 17.731], [-7.01, 10.187, 17.768], [-6.48, 12.884, 17.786], [-3.784, 6.961, 19.974], [-3.245, 9.654, 19.974], [-5.938, 9.116, 19.974], [-5.4, 11.809, 19.974], [-8.093, 11.27, 19.974], [-1.09, 7.5, 19.974], [-2.706, 5.884, 22.197], [-2.168, 8.577, 22.197], [-4.861, 8.039, 22.197], [-4.322, 10.732, 22.197], [-7.016, 10.193, 22.197], [-6.477, 12.886, 22.197]]}, "notes_on_the_results": {"warnings": ["The ceramic's top, from which the height is taken, is at its highest F, and 0.72 Å above the bare face's. Of the atoms in its outer 1 Å, 1 of 4 F has risen by 0.72 Å, 1 of 4 Na has risen by 0.14 Å and 1 of 4 F has sunk by 0.11 Å. The rest have kept their heights within 0.1 Å."]}, "run_times": ["search of a film's placings with PET-MAD (56 atoms): 95 s on 16 vCPUs (AMD EPYC).", "r²SCAN+rVV10 relaxation of a slab, 5 runs (24 to 56 atoms): 49 to 194 s each on 16 vCPUs (AMD EPYC, Intel Xeon).", "r²SCAN+rVV10 levels of a slab (56 atoms): 23 s on 16 vCPUs (AMD EPYC)."]}